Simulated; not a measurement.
{"formula": "SrPd7Bi2P2", "space_group": "C2/m", "property": "electric field gradients and quadrupole couplings", "method": {"name": "r²SCAN", "program": "dft", "known_error": "In our tests on 74 crystals, 83 quadrupole couplings of various elements lay typically 10% from the measured ones, and within 25% four times in five, though small ones can be far off."}, "notes": ["The gradients are for atoms at rest. Vzz is the tensor's principal value of largest size. A coupling is the size of eQVzz/h, for the isotope's tabulated quadrupole moment Q (Stone, IAEA, INDC(NDS)-0833, 2021, and for Bi arXiv:2503.19488). A site's number counts its element's sites in the structure's order. The gradients are calculated with harder PAW data than usual, which can change the gradients at elements other than Bi by about a tenth.", "Spin–orbit coupling is left out, which can move the gradients at and beside Bi. In our tests it moved some heavy elements' by next to nothing, and Bi's in Bi₂Se₃ by over half."], "caution": "Some of these results are doubtful; see the notes after them.", "values": {"sites": {"Sr": {"Vzz_1e21_V_per_m2": 5.52, "asymmetry": 0.55, "isotope": "87Sr", "quadrupole_coupling_size_MHz": 40.7, "highest_NQR_line_MHz": 6.62}, "Pd1": {"Vzz_1e21_V_per_m2": null}, "Pd2": {"Vzz_1e21_V_per_m2": null}, "Pd3": {"Vzz_1e21_V_per_m2": null}, "Bi": {"Vzz_1e21_V_per_m2": -12.9, "asymmetry": 0.27, "Vzz_axis": "towards a neighbouring Pd", "isotope": "209Bi", "quadrupole_coupling_size_MHz": 131, "highest_NQR_line_MHz": 21.8}, "P": {"Vzz_1e21_V_per_m2": -2.69, "asymmetry": 0.36}}}, "structure": {"cell": {"a": 6.599, "b": 6.049, "c": 11.834, "beta": 90.43}, "sites": [["Sr", "2a", 0, 0, 0], ["Pd", "2b", 0, 0.5, 0], ["Pd", "4i", 0.3862, 0, 0.6102], ["Pd", "8j", 0.1148, 0.2435, 0.7604], ["Bi", "4i", 0.1763, 0, 0.4016], ["P", "4i", 0.3691, 0, 0.8209]], "relaxed_in": "r²SCAN", "starting_structure": "a calculated one from the Alexandria database"}, "ground_state": {"method": "r²SCAN", "program": "dft", "energy_above_hull_meV_per_atom": 101, "magnetic_order": "none"}, "notes_on_the_results": {"notes": ["In 10²¹ V/m², Vzz comes out as −16.9 (asymmetry 0.36) at Pd1, +1.43 (asymmetry 0.93) at Pd2 and −5.63 (asymmetry 0.71) at Pd3. That isn't given as a value, since it's what is left of large parts that cancel, on which our codes have disagreed.", "By Löwdin's projections, Bi's p orbital along the axis of Vzz holds 1.08 electrons, and the two across it 1.01 each on average. These counts move charge from anions to cations, so they compare only between sites with like neighbours, and to about 0.03 electron. In our tests an imbalance of under 0.2 electron followed the gradient poorly.", "At Sr and P, a coarser mesh of k-points may change the gradient by up to a quarter, or by 0.04 × 10²¹ V/m² where it is small.", "Where the asymmetry is near 1, Vzz's sign and axis say little."]}, "run_times": {"this_property": ["r²SCAN single point with electric field gradients, 2 runs (12 atoms, 800 eV cutoff): 56 s (384 k-points) and 2.1 min (784 k-points) on 16 vCPUs (Intel Xeon).", "r²SCAN single point (12 atoms, 384 k-points): 14 s on 16 vCPUs (AMD EPYC).", "Together these used 52 vCPU-minutes."]}}